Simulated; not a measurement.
{"formula": "MgRh6SiP3", "space_group": "P-6m2", "property": "plasma frequency and Fermi velocity", "method": {"name": "r²SCAN", "program": "The DFT code and BoltzTraP2 26.3.1", "known_error": "In our tests on 28 metals, its plasma frequencies missed the measured ones by 13% in the median and were mostly too high, most of all in the magnets Fe and FeSn, at 1.7 and 2.6 times the measured."}, "notes": ["BoltzTraP2 interpolated the bands from 294 irreducible k-points. The sums over the Fermi surface are at 300 K, without spin–orbit coupling. The plasma frequency is Drude's, unscreened. All electrons are taken to have one mean free path λ, which isn't calculated. Correlations that make electrons heavier are left out."], "values": {"plasma_frequency_eV": 2.96, "rms_fermi_velocity_1e5_m_per_s": 3.4, "resistivity_times_mean_free_path_1e-16_ohm_m2": 20.9, "lowest_plasma_frequency_eV": 2.82, "highest_plasma_frequency_eV": 3.22, "resistivity_times_mean_free_path_along_best_axis_1e-16_ohm_m2": 17.6, "resistivity_times_mean_free_path_along_worst_axis_1e-16_ohm_m2": 23.0}, "structure": {"cell": {"a": 7.067, "c": 3.501}, "sites": [["Mg", "1a", 0, 0, 0], ["Rh", "3j", 0.5361, 0.4639, 0], ["Rh", "3k", 0.1903, 0.8097, 0.5], ["Si", "1c", "1/3", "2/3", 0], ["P", "3k", 0.8122, 0.1878, 0.5]], "relaxed_in": "r²SCAN", "starting_structure": "a calculated one, made by putting other elements into a structure from the Materials Project or the Crystallography Open Database and relaxing it with the learned potential PET-OMat"}, "ground_state": {"method": "r²SCAN", "program": "dft", "energy_above_hull_meV_per_atom": 0, "magnetic_order": "none"}, "notes_on_the_results": {"notes": ["The plasma frequency is 2.82 eV in the ab plane and 3.22 along c, with a root mean square of 2.96. On their own k-mesh, these sums have 0.40 states per eV and atom at the Fermi level.", "The resistivity times λ is 23.0 × 10⁻¹⁶ Ω m² in the ab plane and 17.6 along c, with a harmonic mean of 20.9."]}, "run_times": {"this_property": ["r²SCAN single point with band energies (11 atoms, 396 k-points, bands at 56 k-points): 19 s on 4 vCPUs (AMD EPYC).", "r²SCAN single point with band energies, 4 runs (11 atoms, 396 k-points): from 17 s (bands at 140 k-points) to 25 s (bands at 294 k-points) on 16 vCPUs (AMD EPYC), summing to 81 s.", "BoltzTraP2, band interpolation and Boltzmann transport, 3 runs (11 atoms, 5 bands): from 4 s (56 irreducible k-points) to 5 s (294 irreducible k-points) on 4 vCPUs (AMD EPYC), summing to 13 s.", "Together these used 24 vCPU-minutes."]}}